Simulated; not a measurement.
{"formula": "SrRuO3", "space_group": "I4/mcm", "property": "dilute substitutional solute", "of": {"solute": "Sc"}, "method": {"name": "r²SCAN supercell, relaxed in a fixed cell and corrected for its strain", "program": "dft", "known_error": "In pure non-magnetic metals, plain r²SCAN missed 22 measured heats of solution by 0.13 eV on average and up to 0.5, 32 changes of volume by 0.6 Å³ and up to 3.8, with transition metals' the worst, and 18 bindings with a vacancy by 0.07 eV and up to 0.2, and all three heats at saturation were 0.3 to 0.7 eV too high; no compound was checked; no magnet was checked in this functional."}, "notes": ["One atom of Sc took the place of one of Ru or Sr or O in a ferromagnetic supercell of 60 atoms that repeats every 9.6 Å, and the atoms were relaxed in the fixed cell. Each of four unlike sites was calculated.", "An element's sites are numbered in the order in which the structure lists them.", "The remaining notes are on the crystal's structure and ground state.", "A real form can lie above another if it is made at high pressure or temperature. DFT can also misrank two forms, as r²SCAN puts rutile above anatase, and hcp Co above bcc.", "Without a U, r²SCAN can turn an insulating oxide or halide with moments into a metal.", "r²SCAN can give a metal moments that are too large, or that the real one lacks, and can choose the wrong order."], "caution": "The crystal's structure or ground state is in some doubt; see the notes after the results.", "structure": {"cell": {"a": 5.519, "c": 7.965}, "sites": [["Sr", "4b", 0, 0.5, 0.25], ["Ru", "4c", 0, 0, 0], ["O", "4a", 0, 0, 0.25], ["O", "8h", 0.2059, 0.7059, 0]], "relaxed_in": "r²SCAN", "starting_structure": "a calculated one from the Materials Project"}, "values": {"replaces": "Ru", "heat_of_solution_from_its_element_eV": -8.43, "chemical_potential_of_the_replaced_atom_for_that_heat_from_its_element_eV": -1.12, "heat_of_solution_at_saturation_eV": 0.02, "change_of_volume_Å3_per_solute_atom": 4.5}, "ground_state": {"method": "r²SCAN", "program": "dft", "energy_above_hull_meV_per_atom": 6, "magnetic_order": "ferromagnetic"}, "notes_on_the_results": {"notes": ["Its heat of solution on Ru is −8.43 eV, counted from hcp Sc (space group P6_3/mmc, ferromagnetic in r²SCAN, unlike the real metal; the moments lower that metal by about 40 meV per Sc atom), so dissolving it gives off heat. That is for the growth of the host that favours the solute most, with a chemical potential, counted from the element at 0 K, of −1.12 eV for Ru, in equilibrium with solid Sr₅Ru₄O₁₅ (structure by analogy). The heat would be −5.81 eV on Sr, 1.62 eV on O1 and 2.05 eV on O2, in the growth that favours each. So those differences needn't be site preferences. The Sc prefers the site of Ru to that of Sr by 2.61 eV where the host is grown poorest in Ru or Sr, and the site of Ru to that of Sr by 2.46 eV where it is poorest in O. At saturation the heat on Ru is 0.02 eV, with chemical potentials, counted from the elements at 0 K, of −8.44 eV for Sc and −1.12 eV for Ru, in equilibrium with solid Sr₃ScRu₂O₉ (structure by analogy). That heat depends on how stable solid Sr₃ScRu₂O₉ really is, for which only a predicted structure was used. With little or no cost even then, it may dissolve far beyond the dilute limit, or form a compound that isn't listed.", "With the Sc on Ru, relaxing moves the nearest atoms: 6 O by 0.06 Å outwards. The Sc stays on the site, and as nearest neighbours has 6 O at 2.04 to 2.06 Å. By the cell's stress and the host's bulk modulus, each atom of Sc would swell the crystal by 4.5 Å³, or 37% of a mean atom's volume. For the fixed cell's strain, 0.01 eV has been taken off its energy there. The solute is set against the supercell relaxed without it, which lies 0.08 eV under the undistorted crystal. The Sc has next to no moment. It changes the crystal's net moment by −1.10 μB.", "On Sr the Sc would change the volume by −6.1 Å³, and has 12 O at 2.14 to 3.29 Å and 4 Ru at 3.21 Å. On O1 it would change the volume by +23.2 Å³, ends 1.09 Å off the site, and has 3 O at 1.93 to 2.27 Å. On O2 it would change the volume by +19.1 Å³, ends 1.38 Å off the site, and has 4 O at 2.03 to 2.26 Å and 2 Ru at 2.41 Å.", "No site between the atoms was calculated. Each cell was relaxed again after the Sc had been pushed 0.3 Å off its place, so that no symmetry could hold it. That gained no more than 0.02 eV. A lower form may still have been missed. Zero-point motion and the entropy of vibrations are left out.", "The remaining notes are on the crystal's structure and ground state.", "The crystal lies 6 meV per atom above another structure of this formula, one from the Materials Project in space group Pnma.", "The Ru ions lie on a symmetry axis and, by a rough count from the net moment, may have their d level partly filled, and no run started from a Jahn–Teller distortion that alternates from ion to ion. So r²SCAN could have missed a gap that needs such a distortion, or an order of the orbitals or charges.", "The ground state leaves out spin–orbit coupling, which is strong on Ru, and can change or remove the moments, and with them the order and any gap."]}, "run_times": {"this_property": ["Choice of a supercell: 2 s on 16 vCPUs (AMD EPYC).", "r²SCAN single point, 16 runs (spin-polarised): from 26 s (10 atoms, 1,296 k-points) to 12 min (60 atoms, 216 k-points) on 16 vCPUs (AMD EPYC), summing to 59 min.", "r²SCAN single point, 3 runs (60 atoms, 216 k-points, spin-polarised): 6.6 to 7.7 min each on 32 vCPUs (AMD EPYC), summing to 21 min.", "r²SCAN relaxation in a fixed cell, 12 runs (60 atoms, 3×3×3 k-mesh, spin-polarised): from 84 s (5 steps) to 10 min (20 steps) on 16 vCPUs (AMD EPYC), summing to 45 min.", "Together these used 39 vCPU-hours.", "Its runs, timed or not, include those on the perfect crystal, but not any shared ones behind its elements' energies and its competing phases."]}}